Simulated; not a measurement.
{"series": "Capture at the levels of N_O–F_i in α-quartz SiO₂", "what_changes": "the charge", "about": "These values are gathered from the members' own records, and the series may have further members that aren't given here. A pair of members is compared in the methods that have both. The methods disagree on it if two put it in opposite orders, each by more than any stated margin, and it's otherwise too close to tell if one is within that margin. Signs are counted likewise. A percentage is null where the mean size is within the margin. Agreement between methods doesn't show that they're right.", "quantities": [{"quantity": "the level above the valence band, in eV", "methods_and_checks": ["DFT, in supercells of 120 to 224 sites, with the screened hybrid HSE06, r²SCAN with 1/ε∞ of exact exchange (DD-r²SCAN), the middle-range hybrid HISS and plain r²SCAN. Each has its own band edges and its own curves, along the line between the two charges' minima. A small v is a vacancy. HSE06's levels passed their lab check, missing 55 measured ones, mostly in Si, Ge and GaN, by 0.13 eV on average (10% of the gap), while HISS's and r²SCAN's failed it. HSE06's differences within a host missed by 0.14 eV, nearly their own mean size, its only three in oxides were about 0.4 eV too shallow, and no gate oxide or silicon nitride was checked."], "members": [{"member": "(+1/0)", "note": "Its own record has further notes.", "HSE06": 1.7, "DD-r²SCAN": 3.41, "HISS": 2.32, "r²SCAN": 0.91}, {"member": "(0/-1)", "note": "Its own record has further notes.", "HSE06": 4.53, "DD-r²SCAN": 5.97, "HISS": 5.16, "r²SCAN": 3.45}], "agreement": {"margin": 0.03, "all methods": {"on_each_member's_sign": {"agree": 2, "disagree": 0}, "on_each_pair's_order": {"agree": 1, "disagree": 0}}, "DD-r²SCAN against HSE06": {"on_each_member's_sign": {"agree": 2, "disagree": 0}, "on_each_pair's_order": {"agree": 1, "disagree": 0}, "mean_difference": 1.57, "mean_absolute_difference_as_percent_of_the_mean_size": 50.6, "mean_absolute_difference_in_changes_between_members_as_percent_of_their_mean_size": 9.5}, "HISS against HSE06": {"on_each_member's_sign": {"agree": 2, "disagree": 0}, "on_each_pair's_order": {"agree": 1, "disagree": 0}, "mean_difference": 0.625, "mean_absolute_difference_as_percent_of_the_mean_size": 20.1, "mean_absolute_difference_in_changes_between_members_as_percent_of_their_mean_size": 0.4}, "r²SCAN against HSE06": {"on_each_member's_sign": {"agree": 2, "disagree": 0}, "on_each_pair's_order": {"agree": 1, "disagree": 0}, "mean_difference": -0.935, "mean_absolute_difference_as_percent_of_the_mean_size": 30.0, "mean_absolute_difference_in_changes_between_members_as_percent_of_their_mean_size": 10.2}}}]}